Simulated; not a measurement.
{"formula": "MnV2Te6", "space_group": "C2/m", "property": "one free layer's structure and bands, and the energy to peel it off the crystal", "method": {"name": "r²SCAN+rVV10", "program": "dft", "known_error": "Layers with moments or a Hubbard U are all but untested against measurement, and in our tests of r²SCAN+rVV10 on others its exfoliation energies lay within the wide scatter of measurements for three crystals and 35% under the one measurement for a fourth, and of gapless layers only graphene has been compared, whose work function it put 0.3 eV too low."}, "notes": ["Energies are for each Å² that the layer has in the crystal.", "The layer's values leave out spin–orbit coupling.", "The free layer keeps the order of spins that it has within the crystal, though the crystal as a whole is antiferromagnetic, and no other was tried.", "r²SCAN can give a metal moments that the real one lacks, so the layer's may be false, and so may the bands that it has with them.", "The shortest contact between the crystal's layers is Te–Te.", "The layer was relaxed with about 14 Å of vacuum between its images, keeping its symmetry, and wasn't tested for distortions or unstable vibrations. Its cell is converged to about 0.3% by its stress, with any steps made between relaxations in fixed cells.", "The space group and the ground state are the bulk crystal's, as are the sizes of the errors in the later notes, though their warnings about the method hold for the layer too.", "The remaining notes are on the crystal's structure and ground state.", "r²SCAN+rVV10 can give a metal moments that are too large, or that the real one lacks, and can choose the wrong order."], "caution": "The crystal's structure or ground state is in some doubt; see the notes after the results.", "values": {"exfoliation_energy_meV_per_Å2": 22.5, "exfoliation_energy_meV_per_atom": 94, "layer_band_gap_eV": 0.0, "layer_states_at_fermi_level_per_eV_per_atom": 0.43, "layer_work_function_eV": 5.04, "layer_magnetic_order": "ferromagnetic", "layer_net_moment_μB_per_formula_unit": 5.74, "layer_thickness_between_outermost_nuclei_Å": 3.58, "layer_strain_when_freed_percent": {"least": -4.0, "greatest": -1.4}, "layer_spacing_in_the_crystal_Å": 6.27, "shortest_contact_between_layers_Å": 3.76}, "structure": {"free_layer": {"layer_group_in_its_standard_setting": "c2/m11", "cell": {"a": 3.67, "b": 9.856, "gamma": 100.73}, "columns": ["element", "x", "y", "height_Å", "moment_within_its_sphere_μB"], "atoms": [["Mn", 0.0, 0.0, 0.0, 3.4], ["V", 0.3249, 0.6499, 0.0, 1.64], ["V", 0.6751, 0.3501, 0.0, 1.64], ["Te", 0.2216, 0.4432, -1.791, -0.14], ["Te", 0.8884, 0.7768, -1.587, -0.16], ["Te", 0.5575, 0.115, -1.583, -0.15], ["Te", 0.4425, 0.885, 1.583, -0.15], ["Te", 0.1116, 0.2232, 1.587, -0.16], ["Te", 0.7784, 0.5568, 1.791, -0.14]], "relaxed_in": "r²SCAN+rVV10"}, "bulk_crystal": {"cell": {"a": 14.327, "b": 3.721, "c": 9.123, "beta": 104.57}, "sites": [["Mn", "2a", 0, 0, 0], ["V", "4i", 0.3194, 0, 0.6425], ["Te", "4i", 0.0363, 0, 0.3053], ["Te", "4i", 0.317, 0, 0.3495], ["Te", "4i", 0.3614, 0, 0.9569]], "relaxed_in": "r²SCAN+rVV10", "starting_structure": "a calculated one from the Open Quantum Materials Database"}}, "ground_state": {"method": "r²SCAN+rVV10", "program": "dft", "energy_above_hull_meV_per_atom": 53, "magnetic_order": "antiferromagnetic", "kind_of_order_is_decided_in_this_method": false}, "notes_on_the_results": {"notes": ["The remaining notes are on the crystal's structure and ground state.", "The crystal's relaxation moved far from the starting structure.", "The magnetic order is undecided, since the lowest states are too close to rank with confidence."]}, "run_times": {"this_property": ["r²SCAN+rVV10 single point, 11 runs (spin-polarised): from 39 s (9 atoms, 90 k-points, cell with vacuum) to 10 min (18 atoms, 540 k-points) on 16 vCPUs, summing to 56 min.", "r²SCAN+rVV10 relaxation in a fixed cell, 5 runs (9 atoms, 90 k-points, spin-polarised, cell with vacuum): from 33 s (6 steps) to 1.9 min (5 steps) on 16 vCPUs, summing to 5.0 min.", "r²SCAN+rVV10 single point with band energies (9 atoms, 90 k-points, bands at 123 k-points, spin-polarised, cell with vacuum): 68 s on 16 vCPUs (Intel Xeon).", "Together these used 16 vCPU-hours."]}}